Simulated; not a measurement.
{"formula": "Tl3LaNp2Se6", "space_group": "C2/m", "property": "relaxed structure and formation energy", "method": {"name": "r²SCAN+rVV10", "program": "dft", "known_error": "On compounds of Pa to Cm in our tests, with or without rVV10, it missed over 50 measured formation enthalpies by 0.07 to 0.08 eV per atom and 147 volumes by 2.2% on average."}, "notes": ["A learned potential took the relaxation's first steps, and DFT finished it. No distortion of lower symmetry was looked for, except any that an order of spins or orbitals brings, so the crystal may be unstable against one.", "The values with spin–orbit coupling rest on a further run, with no atom moved and the spins started along c. All the others leave it out. With Pa to Cm we haven't tested the coupling's effect on the formation energy against measurement, and it can differ much between functionals and between programs.", "The hull is built from a list of measured and predicted phases of these elements, in the same method. Most of those were relaxed by a learned potential and then loosely by DFT, which in a few left the potential's cell as it was.", "In our tests the cohesive energies of Th to Cm missed by up to 1 eV per atom.", "Without spin–orbit coupling, which lowers free atoms of Tl, Pb, Bi and Po, the cohesive energy is too high.", "A label such as Tl1 counts that element's sites, in the structure's order.", "Our list of phases has no other structure of this formula, so none was compared.", "A partly filled 5f shell has several states in r²SCAN, and a calculation can end in one that is up to 0.1 eV per atom above the lowest, with another gap and another ranking of the magnetic orders.", "The moments on neptunium are the spins alone, without the orbital moment, which opposes the spin and is usually as large or larger. The real moments on neptunium, and their order, may be quite different, or they may vanish.", "Neptunium has no stable isotope, so this crystal is radioactive.", "With spin–orbit coupling a gap in r²SCAN+rVV10 is usually too narrow, so it needn't be nearer the real one than the gap without.", "r²SCAN+rVV10 can choose the wrong magnetic order, or give one to a crystal that really has none."], "caution": "Some of these results are doubtful; see the notes after them.", "values": {"formation_energy_eV_per_atom": -1.46, "energy_above_hull_meV_per_atom": 0, "cohesive_energy_eV_per_atom": 4.57, "band_gap_eV": 1.1, "gap_is_direct": false, "least_direct_gap_eV": 1.37, "density_g_per_cm3": 7.69, "volume_Å3_per_atom": 30.6, "magnetic_order": "ferromagnetic", "kind_of_order_is_decided_in_this_method": false, "net_moment_μB_per_formula_unit": 8.0, "formation_energy_with_spin_orbit_eV_per_atom": -1.39, "band_gap_with_spin_orbit_eV": 0.92, "dimensions_of_bonding": 3, "is_polar": false, "nearest_neighbours_Å": {"Np–Se": 2.94, "La–Se": 3.0, "Tl–Se": 3.29}, "neighbours": {"Tl1": "6 Se (2 at 3.29 and 4 at 3.33 Å) [TlSe₆ octahedron, angles 80 to 100°]", "Tl2": "6 Se (2 at 3.29 and 4 at 3.33 Å) [TlSe₆ octahedron, angles 80 to 100°]", "La": "6 Se (2 at 3.00 and 4 at 3.01 Å) [LaSe₆ octahedron, angles 86 to 94°]", "Np": "6 Se (2 at 2.94 and 4 at 2.95 Å) [NpSe₆ octahedron, angles 86 to 93°]", "Se1": "2 Np at 2.94 Å, 1 La at 3.00 Å and 3 Tl (1 at 3.29 and 2 at 3.33 Å)", "Se2": "2 Np at 2.95 Å, 1 La at 3.01 Å and 3 Tl (1 at 3.29 and 2 at 3.33 Å)"}, "lowest_mixture_of_other_formulas": [{"formula": "TlNpSe2", "space_group": "R-3m", "share_of_atoms": 0.667, "formation_energy_eV_per_atom": -1.367, "structure_is_from": "OQMD"}, {"formula": "TlLaSe2", "space_group": "R-3m", "share_of_atoms": 0.333, "formation_energy_eV_per_atom": -1.645, "structure_is_by_analogy": true}], "energy_above_that_mixture_meV_per_atom": 0}, "structure": {"cell": {"a": 7.461, "b": 12.922, "c": 8.012, "beta": 108.08}, "sites": [["Tl", "2a", 0, 0, 0], ["Tl", "4g", 0, 0.3343, 0], ["La", "2d", 0, 0.5, 0.5], ["Np", "4h", 0, 0.1668, 0.5], ["Se", "4i", 0.2306, 0, 0.7104], ["Se", "8j", 0.2406, 0.3303, 0.7123]], "relaxed_in": "r²SCAN+rVV10", "before_relaxation": {"source": "a calculated one from the Alexandria database", "space_group": "C2/m", "cell": {"a": 7.439, "b": 12.88, "c": 8.121, "beta": 107.76}, "sites": [["Tl", "2a", 0, 0, 0], ["Tl", "4g", 0, 0.3347, 0], ["La", "2d", 0, 0.5, 0.5], ["Np", "4h", 0, 0.1669, 0.5], ["Se", "4i", 0.2234, 0, 0.7049], ["Se", "8j", 0.2416, 0.3276, 0.7073]]}}, "notes_on_the_results": {"notes": ["Another state ties with parallel spins, which are shown by convention.", "Through its 6 Se, each Tl shares edges with 6 Tl, 2 La and 4 Np, and corners with 2 La and 4 Np. Through its 6 Se, La shares edges with 6 Tl and 6 Np, and corners with 6 Tl. Through its 6 Se, Np shares edges with 6 Tl, 3 La and 3 Np, and corners with 6 Tl.", "The formation energy is relative to hcp Tl, double hcp La, α-Np and trigonal Se.", "The magnetic order is undecided, since the lowest states are too close to rank with confidence.", "The gap depends on the order: in r²SCAN+rVV10 and on the same k-points, another state, with opposed spins and no net moment, has a gap that is 0.08 eV wider.", "The band gap is indirect, from the zone-boundary point k = (0, 0, 0.5) to the zone-boundary point k = (0.5, 0.5, −0.5). Both edges of the gap belong to the majority spin. The least direct gap within one spin lies at the zone-boundary point k = (0, 0, 0.5). r²SCAN puts the filled 5f levels of neptunium too high and the empty ones too low, so the real gap may be much wider than r²SCAN's. Here k is in the reciprocal axes of the conventional cell."]}, "run_times": {"relaxation_and_ground_state": ["The learned potential PET-OMat, first guess at the structure, which DFT may not use (12 atoms): 7 s on 4 vCPUs (Intel Xeon).", "r²SCAN+rVV10 single point, 6 runs (12 atoms, spin-polarised): from 90 s (3×3×3 k-mesh, light settings) to 3.5 min (3×3×3 k-mesh) on 4 vCPUs (Intel Xeon), summing to 12 min.", "r²SCAN+rVV10 single point, 10 runs (spin-polarised, light settings): from 24 s (24 atoms, 12 k-points) to 4.6 min (48 atoms, 12 k-points) on 16 vCPUs (Intel Xeon), summing to 12 min.", "r²SCAN+rVV10 relaxation, 5 runs (spin-polarised): from 2.3 min (12 atoms, 3×3×3 k-mesh, 6 steps) to 45 min (24 atoms, 64 k-points, 4 steps) on 16 vCPUs (Intel Xeon), summing to 57 min.", "r²SCAN+rVV10 single point with band energies, 3 runs (12 atoms, spin-polarised): from 43 s (3×3×3 k-mesh, bands at 13 k-points) to 3.5 min (128 k-points, bands at 46 k-points) on 16 vCPUs (Intel Xeon), summing to 6.3 min.", "r²SCAN+rVV10+SOC single point with band energies, 2 runs (12 atoms, 3×3×3 k-mesh): 13 min (bands at 13 k-points) and 37 min (with a search for the band edges over many further k-points) on 16 vCPUs (Intel Xeon).", "Together these used 34 vCPU-hours."]}}